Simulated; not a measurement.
{"formula": "TmMoO4F", "space_group": "P2_1/c", "property": "infrared spectrum", "method": {"name": "r²SCAN, from the harmonic vibrations at Γ and the Born charges", "program": "our DFT code", "known_error": "In our tests of r²SCAN on 200 measured infrared and Raman lines of 41 crystals, half of the frequencies were within 1.6% and nine in ten within 7%, soft ones worst, but no intensity was compared with a measurement; none of those tests used our PAW files with 4f in the core."}, "notes": ["By symmetry, the optical modes are 21Ag + 21Bg, seen in Raman spectra alone; and 20Au + 19Bu, seen in infrared spectra alone.", "Only a few kinds of bond are examined in naming a mode's motion, so it may also stretch others.", "The lines are at their harmonic, transverse frequencies. Stability away from Γ wasn't calculated. Intensities are areas, averaged over directions and for a mole of the formula as it's written. A relative one has the largest as 100, and is null where symmetry forbids the line. Brackets give the direction of the field that is absorbed. Only the main shares of the kinetic energy are given.", "The remaining notes are on the crystal's structure and ground state.", "Tm is calculated as trivalent, with its 4f electrons held in the core, so their moment and levels are left out. Its PAW file is pslibrary's, regenerated with an added f projector that was set by agreement with VASP.", "Tm's empty 4f level may really lie below the conduction band, and narrow the gap.", "The gap in r²SCAN is usually too narrow, unless a real 4f level lies inside it."], "values": {"infrared_active_lines": 39, "strongest_line_cm-1": 730, "its_intensity_km_per_mol": 1222, "total_intensity_km_per_mol": 4954, "highest_polar_longitudinal_frequency_cm-1": 998, "lines": [{"frequency_cm-1": 50, "symmetry": "Au (∥ b)", "relative_intensity": 0, "raman_active": false, "kinetic_energy": "Tm 55%, Mo 25%"}, {"frequency_cm-1": 59, "symmetry": "Au (∥ b)", "relative_intensity": 0, "raman_active": false, "kinetic_energy": "Tm 62%, Mo 19%"}, {"frequency_cm-1": 85, "symmetry": "Bg", "relative_intensity": null, "raman_active": true, "kinetic_energy": "O 59%, Mo 38%"}, {"frequency_cm-1": 95, "symmetry": "Ag", "relative_intensity": null, "raman_active": true, "kinetic_energy": "Mo 55%, O 24%, Tm 21%", "motion": "shifts MoO₄ groups"}, {"frequency_cm-1": 100, "symmetry": "Ag", "relative_intensity": null, "raman_active": true, "kinetic_energy": "Tm 43%, O 31%, Mo 25%"}, {"frequency_cm-1": 105, "symmetry": "Bu (⊥ b)", "relative_intensity": 0, "raman_active": false, "kinetic_energy": "Tm 58%, O 19%, Mo 19%"}, {"frequency_cm-1": 105, "symmetry": "Ag", "relative_intensity": null, "raman_active": true, "kinetic_energy": "Tm 57%, Mo 24%, O 17%"}, {"frequency_cm-1": 112, "symmetry": "Au (∥ b)", "relative_intensity": 0, "raman_active": false, "kinetic_energy": "O 41%, F 35%, Mo 19%"}, {"frequency_cm-1": 114, "symmetry": "Bg", "relative_intensity": null, "raman_active": true, "kinetic_energy": "Tm 63%, Mo 21%, O 15%"}, {"frequency_cm-1": 120, "symmetry": "Bu (⊥ b)", "relative_intensity": 2, "raman_active": false, "kinetic_energy": "F 45%, Mo 21%, Tm 19%"}, {"frequency_cm-1": 125, "symmetry": "Bg", "relative_intensity": null, "raman_active": true, "kinetic_energy": "Tm 75%"}, {"frequency_cm-1": 126, "symmetry": "Ag", "relative_intensity": null, "raman_active": true, "kinetic_energy": "Tm 81%"}, {"frequency_cm-1": 127, "symmetry": "Bg", "relative_intensity": null, "raman_active": true, "kinetic_energy": "Tm 75%"}, {"frequency_cm-1": 138, "symmetry": "Au (∥ b)", "relative_intensity": 0, "raman_active": false, "kinetic_energy": "Mo 42%, O 25%, Tm 25%"}, {"frequency_cm-1": 145, "symmetry": "Bu (⊥ b)", "relative_intensity": 9, "raman_active": false, "kinetic_energy": "Tm 38%, O 33%, Mo 26%"}, {"frequency_cm-1": 151, "symmetry": "Bg", "relative_intensity": null, "raman_active": true, "kinetic_energy": "F 42%, O 34%"}, {"frequency_cm-1": 153, "symmetry": "Ag", "relative_intensity": null, "raman_active": true, "kinetic_energy": "F 52%, Tm 22%, O 20%"}, {"frequency_cm-1": 156, "symmetry": "Au (∥ b)", "relative_intensity": 0, "raman_active": false, "kinetic_energy": "Tm 35%, O 31%, Mo 27%"}, {"frequency_cm-1": 160, "symmetry": "Bu (⊥ b)", "relative_intensity": 16, "raman_active": false, "kinetic_energy": "Tm 35%, Mo 33%, O 26%"}, {"frequency_cm-1": 166, "symmetry": "Au (∥ b)", "relative_intensity": 6, "raman_active": false, "kinetic_energy": "O 63%, Tm 19%"}, {"frequency_cm-1": 167, "symmetry": "Bg", "relative_intensity": null, "raman_active": true, "kinetic_energy": "O 51%, Mo 33%"}, {"frequency_cm-1": 170, "symmetry": "Ag", "relative_intensity": null, "raman_active": true, "kinetic_energy": "O 87%", "motion": "turns MoO₄ groups"}, {"frequency_cm-1": 170, "symmetry": "Bg", "relative_intensity": null, "raman_active": true, "kinetic_energy": "Mo 39%, Tm 27%, O 21%"}, {"frequency_cm-1": 175, "symmetry": "Bu (⊥ b)", "relative_intensity": 7, "raman_active": false, "kinetic_energy": "Mo 32%, O 28%, F 20%"}, {"frequency_cm-1": 182, "symmetry": "Ag", "relative_intensity": null, "raman_active": true, "kinetic_energy": "Tm 43%, Mo 24%, O 19%"}, {"frequency_cm-1": 200, "symmetry": "Au (∥ b)", "relative_intensity": 7, "raman_active": false, "kinetic_energy": "O 48%, Mo 28%, Tm 22%"}, {"frequency_cm-1": 201, "symmetry": "Ag", "relative_intensity": null, "raman_active": true, "kinetic_energy": "O 37%, Mo 32%, F 16%"}, {"frequency_cm-1": 210, "symmetry": "Au (∥ b)", "relative_intensity": 0, "raman_active": false, "kinetic_energy": "O 68%, F 21%", "motion": "turns MoO₄ groups"}, {"frequency_cm-1": 215, "symmetry": "Bu (⊥ b)", "relative_intensity": 0, "raman_active": false, "kinetic_energy": "O 86%", "motion": "turns MoO₄ groups"}, {"frequency_cm-1": 216, "symmetry": "Bg", "relative_intensity": null, "raman_active": true, "kinetic_energy": "O 62%, F 18%, Mo 17%"}, {"frequency_cm-1": 222, "symmetry": "Bg", "relative_intensity": null, "raman_active": true, "kinetic_energy": "O 47%, Mo 26%, Tm 23%"}, {"frequency_cm-1": 233, "symmetry": "Bu (⊥ b)", "relative_intensity": 5, "raman_active": false, "kinetic_energy": "O 66%"}, {"frequency_cm-1": 240, "symmetry": "Ag", "relative_intensity": null, "raman_active": true, "kinetic_energy": "O 76%"}, {"frequency_cm-1": 247, "symmetry": "Au (∥ b)", "relative_intensity": 0, "raman_active": false, "kinetic_energy": "O 58%, F 29%"}, {"frequency_cm-1": 251, "symmetry": "Bg", "relative_intensity": null, "raman_active": true, "kinetic_energy": "O 80%", "motion": "turns MoO₄ groups"}, {"frequency_cm-1": 251, "symmetry": "Ag", "relative_intensity": null, "raman_active": true, "kinetic_energy": "O 80%", "motion": "turns MoO₄ groups"}, {"frequency_cm-1": 254, "symmetry": "Bu (⊥ b)", "relative_intensity": 2, "raman_active": false, "kinetic_energy": "O 84%", "motion": "turns MoO₄ groups"}, {"frequency_cm-1": 283, "symmetry": "Bu (⊥ b)", "relative_intensity": 1, "raman_active": false, "kinetic_energy": "O 85%", "motion": "bends MoO₄ groups"}, {"frequency_cm-1": 290, "symmetry": "Au (∥ b)", "relative_intensity": 7, "raman_active": false, "kinetic_energy": "F 61%, O 29%", "motion": "stretches Tm–F"}, {"frequency_cm-1": 293, "symmetry": "Bu (⊥ b)", "relative_intensity": 2, "raman_active": false, "kinetic_energy": "O 51%, F 42%"}, {"frequency_cm-1": 295, "symmetry": "Bg", "relative_intensity": null, "raman_active": true, "kinetic_energy": "O 50%, F 46%", "motion": "stretches Tm–F"}, {"frequency_cm-1": 296, "symmetry": "Ag", "relative_intensity": null, "raman_active": true, "kinetic_energy": "O 73%, F 18%", "motion": "bends MoO₄ groups"}, {"frequency_cm-1": 320, "symmetry": "Au (∥ b)", "relative_intensity": 3, "raman_active": false, "kinetic_energy": "O 84%", "motion": "bends MoO₄ groups"}, {"frequency_cm-1": 321, "symmetry": "Bu (⊥ b)", "relative_intensity": 9, "raman_active": false, "kinetic_energy": "O 45%, F 44%", "motion": "stretches Tm–F"}, {"frequency_cm-1": 322, "symmetry": "Ag", "relative_intensity": null, "raman_active": true, "kinetic_energy": "F 44%, O 38%, Mo 17%", "motion": "stretches Tm–F"}, {"frequency_cm-1": 323, "symmetry": "Bg", "relative_intensity": null, "raman_active": true, "kinetic_energy": "O 75%, F 23%", "motion": "bends MoO₄ groups"}, {"frequency_cm-1": 333, "symmetry": "Ag", "relative_intensity": null, "raman_active": true, "kinetic_energy": "O 85%", "motion": "bends MoO₄ groups"}, {"frequency_cm-1": 344, "symmetry": "Au (∥ b)", "relative_intensity": 0, "raman_active": false, "kinetic_energy": "O 77%", "motion": "bends MoO₄ groups"}, {"frequency_cm-1": 353, "symmetry": "Bg", "relative_intensity": null, "raman_active": true, "kinetic_energy": "O 73%, Mo 20%", "motion": "bends MoO₄ groups"}, {"frequency_cm-1": 356, "symmetry": "Au (∥ b)", "relative_intensity": 4, "raman_active": false, "kinetic_energy": "O 51%, F 41%"}, {"frequency_cm-1": 368, "symmetry": "Ag", "relative_intensity": null, "raman_active": true, "kinetic_energy": "O 53%, F 40%", "motion": "bends MoO₄ groups"}, {"frequency_cm-1": 369, "symmetry": "Bu (⊥ b)", "relative_intensity": 4, "raman_active": false, "kinetic_energy": "O 52%, F 35%"}, {"frequency_cm-1": 381, "symmetry": "Au (∥ b)", "relative_intensity": 0, "raman_active": false, "kinetic_energy": "O 86%", "motion": "bends MoO₄ groups"}, {"frequency_cm-1": 384, "symmetry": "Bg", "relative_intensity": null, "raman_active": true, "kinetic_energy": "F 49%, O 48%"}, {"frequency_cm-1": 389, "symmetry": "Bu (⊥ b)", "relative_intensity": 1, "raman_active": false, "kinetic_energy": "O 82%", "motion": "bends MoO₄ groups"}, {"frequency_cm-1": 394, "symmetry": "Ag", "relative_intensity": null, "raman_active": true, "kinetic_energy": "O 75%, F 21%", "motion": "bends MoO₄ groups"}, {"frequency_cm-1": 403, "symmetry": "Bg", "relative_intensity": null, "raman_active": true, "kinetic_energy": "O 79%", "motion": "bends MoO₄ groups"}, {"frequency_cm-1": 430, "symmetry": "Bu (⊥ b)", "relative_intensity": 7, "raman_active": false, "kinetic_energy": "O 85%", "motion": "bends MoO₄ groups"}, {"frequency_cm-1": 432, "symmetry": "Au (∥ b)", "relative_intensity": 1, "raman_active": false, "kinetic_energy": "O 85%", "motion": "bends MoO₄ groups"}, {"frequency_cm-1": 432, "symmetry": "Bg", "relative_intensity": null, "raman_active": true, "kinetic_energy": "O 54%, F 45%", "motion": "stretches Tm–O and Tm–F"}, {"frequency_cm-1": 433, "symmetry": "Ag", "relative_intensity": null, "raman_active": true, "kinetic_energy": "F 52%, O 47%"}, {"frequency_cm-1": 441, "symmetry": "Ag", "relative_intensity": null, "raman_active": true, "kinetic_energy": "O 89%", "motion": "bends MoO₄ groups"}, {"frequency_cm-1": 446, "symmetry": "Bg", "relative_intensity": null, "raman_active": true, "kinetic_energy": "O 88%", "motion": "bends MoO₄ groups"}, {"frequency_cm-1": 477, "symmetry": "Bu (⊥ b)", "relative_intensity": 4, "raman_active": false, "kinetic_energy": "O 72%, F 27%", "motion": "stretches Tm–O"}, {"frequency_cm-1": 482, "symmetry": "Au (∥ b)", "relative_intensity": 5, "raman_active": false, "kinetic_energy": "O 71%, F 26%", "motion": "stretches Tm–O"}, {"frequency_cm-1": 730, "symmetry": "Bu (⊥ b)", "relative_intensity": 100, "raman_active": false, "kinetic_energy": "O 78%, Mo 22%", "motion": "stretches Mo–O antisymmetrically"}, {"frequency_cm-1": 731, "symmetry": "Au (∥ b)", "relative_intensity": 0, "raman_active": false, "kinetic_energy": "O 77%, Mo 22%", "motion": "stretches Mo–O antisymmetrically"}, {"frequency_cm-1": 765, "symmetry": "Au (∥ b)", "relative_intensity": 69, "raman_active": false, "kinetic_energy": "O 83%, Mo 17%", "motion": "stretches Mo–O antisymmetrically"}, {"frequency_cm-1": 776, "symmetry": "Bg", "relative_intensity": null, "raman_active": true, "kinetic_energy": "O 83%, Mo 17%", "motion": "stretches Mo–O antisymmetrically"}, {"frequency_cm-1": 777, "symmetry": "Ag", "relative_intensity": null, "raman_active": true, "kinetic_energy": "O 82%, Mo 17%", "motion": "stretches Mo–O antisymmetrically"}, {"frequency_cm-1": 817, "symmetry": "Ag", "relative_intensity": null, "raman_active": true, "kinetic_energy": "O 83%, Mo 16%", "motion": "stretches Mo–O antisymmetrically"}, {"frequency_cm-1": 818, "symmetry": "Bu (⊥ b)", "relative_intensity": 11, "raman_active": false, "kinetic_energy": "O 83%, Mo 16%", "motion": "stretches Mo–O"}, {"frequency_cm-1": 825, "symmetry": "Bg", "relative_intensity": null, "raman_active": true, "kinetic_energy": "O 86%", "motion": "stretches Mo–O antisymmetrically"}, {"frequency_cm-1": 867, "symmetry": "Bu (⊥ b)", "relative_intensity": 60, "raman_active": false, "kinetic_energy": "O 81%, Mo 19%", "motion": "stretches Mo–O antisymmetrically"}, {"frequency_cm-1": 870, "symmetry": "Ag", "relative_intensity": null, "raman_active": true, "kinetic_energy": "O 80%, Mo 20%", "motion": "stretches Mo–O antisymmetrically"}, {"frequency_cm-1": 922, "symmetry": "Au (∥ b)", "relative_intensity": 40, "raman_active": false, "kinetic_energy": "O 83%, Mo 16%", "motion": "stretches Mo–O antisymmetrically"}, {"frequency_cm-1": 948, "symmetry": "Bg", "relative_intensity": null, "raman_active": true, "kinetic_energy": "O 92%", "motion": "stretches Mo–O"}, {"frequency_cm-1": 953, "symmetry": "Au (∥ b)", "relative_intensity": 6, "raman_active": false, "kinetic_energy": "O 95%", "motion": "stretches Mo–O"}, {"frequency_cm-1": 960, "symmetry": "Ag", "relative_intensity": null, "raman_active": true, "kinetic_energy": "O 96%", "motion": "stretches Mo–O"}, {"frequency_cm-1": 961, "symmetry": "Bu (⊥ b)", "relative_intensity": 11, "raman_active": false, "kinetic_energy": "O 94%", "motion": "stretches Mo–O"}, {"frequency_cm-1": 997, "symmetry": "Bg", "relative_intensity": null, "raman_active": true, "kinetic_energy": "O 86%", "motion": "stretches Mo–O antisymmetrically"}]}, "structure": {"cell": {"a": 5.141, "b": 12.136, "c": 6.556, "beta": 113.25}, "sites": [["Tm", "4e", 0.1389, 0.0503, 0.3009], ["Mo", "4e", 0.4223, 0.1439, 0.8713], ["O", "4e", 0.1897, 0.0648, 0.9628], ["O", "4e", 0.2588, 0.6537, 0.4025], ["O", "4e", 0.3082, 0.2211, 0.2949], ["O", "4e", 0.4985, 0.0689, 0.6623], ["F", "4e", 0.042, 0.5983, 0.9625]], "relaxed_in": "r²SCAN", "starting_structure": "a calculated one from the Materials Project"}, "ground_state": {"method": "r²SCAN", "program": "our DFT code", "energy_above_hull_meV_per_atom": 0, "magnetic_order_without_4f_moments": "none"}, "notes_on_the_results": {"notes": ["The Born charges, as means over directions and each element's atoms, are 4.41 for Tm, 4.36 for Mo, −1.86 for O and −1.34 for F. A line's dipole needn't follow from the mean Born charges, since their principal values run from −3.98 to −0.61 for O and from −1.70 to −0.95 for F."]}, "run_times": {"this_property": ["Our DFT code, r²SCAN DFPT Γ-point phonons, permittivity and Born charges with their ground state (28 atoms, 24 k-points): 17 min on 16 vCPUs (Intel Xeon)."]}}